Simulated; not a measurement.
{"formula": "Si(NH3)2F4", "space_group": "P2_1/c", "property": "spin–orbit splittings at the band edges", "method": {"name": "r²SCAN with spin–orbit coupling", "program": "dft", "known_error": "In our tests on 11 semiconductors with no atom heavier than tellurium, r²SCAN's split-off energies were typically 5% under the measured ones (in Carrier and Wei, arXiv:cond-mat/0403409), while its gaps are usually too narrow, and its spin splittings have had only one test against measurement (Sakano et al., arXiv:1205.3005)."}, "notes": ["The bands, and so the gap, were made self-consistent with spin–orbit coupling, with no atom moved.", "The crystal has an inversion, which with time reversal keeps every level twofold, so no band's spins are split.", "The remaining notes are on the crystal's structure and ground state.", "In a crystal of molecules, the gap in r²SCAN+rVV10 was typically 35 to 45% narrower than by G₀W₀ in our tests."], "values": {"r²SCAN_gap_without_the_coupling_eV": 7.59, "r²SCAN_gap_with_the_coupling_eV": 7.58, "valence_top_at": "Γ", "conduction_bottom_at": "Γ", "valence_spin_splitting_meV": 0, "valence_spin_splitting_coefficient_α_eV_Å": 0, "conduction_spin_splitting_meV": 0, "conduction_spin_splitting_coefficient_α_eV_Å": 0}, "structure": {"cell": {"a": 4.963, "b": 7.276, "c": 6.227, "beta": 97.62}, "sites": [["Si", "2a", 0, 0, 0], ["N", "4e", 0.2415, 0.0401, 0.2579], ["H", "4e", 0.2071, 0.5577, 0.8688], ["H", "4e", 0.2175, 0.1673, 0.3216], ["H", "4e", 0.4382, 0.0265, 0.2281], ["F", "4e", 0.1152, 0.7173, 0.4976], ["F", "4e", 0.2422, 0.0691, 0.8502]], "relaxed_in": "r²SCAN+rVV10", "starting_structure": "a calculated one from the Materials Project"}, "ground_state": {"method": "r²SCAN+rVV10", "program": "dft", "energy_above_hull_meV_per_atom": 0, "magnetic_order": "none"}, "notes_on_the_results": {"notes": ["Without the coupling, neither edge is a threefold level that lies clear of the other bands, so no split-off energy is given."]}, "run_times": {"this_property": ["r²SCAN single point (26 atoms, 40 k-points): 8 s on 4 vCPUs (AMD EPYC).", "r²SCAN single point (26 atoms, 168 k-points): 6 s on 16 vCPUs (AMD EPYC).", "r²SCAN single point with band energies (26 atoms, 40 k-points, bands at 100 k-points): 6 s on 16 vCPUs (AMD EPYC).", "r²SCAN single point with band energies (26 atoms, 40 k-points, bands at 5 k-points): 8 s on 4 vCPUs (AMD EPYC).", "r²SCAN+SOC single point with band energies (26 atoms, 40 k-points, with a search for the band edges over many further k-points): 11 s on 16 vCPUs (AMD EPYC).", "Together these used 7.2 vCPU-minutes."]}}